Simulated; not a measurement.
{"formula": "Zn2SeS", "space_group": "P-4m2", "property": "band gap's change with temperature", "method": {"name": "the non-adiabatic theory of Allen, Heine and Cardona, with r²SCAN's electrons and harmonic phonons from displaced atoms in a supercell, and a learned potential's thermal expansion", "program": "VASP 6.6.1, with our DFT code for the Born charges, the electronic permittivity and the expansion's effect on the gap; UPET 0.3.1 for the learned potentials; phonopy 4.13.0 to test the phonons; and our own scripts for the force constants, the longest polar waves, Fröhlich's estimate and the expansion", "known_error": "In our tests on tetrahedral group IV, III–V and II–VI semiconductors, 12 slopes near 300 K were typically 12% off measurement, mostly too gentle, and 15 zero-point shifts 40% off (most against the values in Miglio et al., arXiv:2011.12765), mostly too large in size, but other crystals may err far more: in LiH the method missed nearly all of the gap's measured fall from 0 to 300 K."}, "notes": ["Each shift, and each change of the cell, is from the static crystal, whose atoms are at rest. A band edge's shift is positive upward in energy. The edges' wave vectors are the ground state's, and a real or warm crystal may order its valleys otherwise. Excitons, spin–orbit coupling and the phonons' anharmonicity are left out.", "The thermal expansion is by the quasi-harmonic approximation to first order, in the learned potential PET-OMAD, on a structure that the potential relaxed and DFT didn't. Its strains are put on the cell that is given, and DFT gives their effect on the gap.", "Such potentials' expansions are typically 10 to 20% off measurement, and sometimes far more, and they often err on which axis expands more.", "The phonons were calculated in one supercell, of 64 atoms and with one wave vector for its electrons, and interpolated to a mesh of 30×30×20, with a correction for longer polar waves.", "The interpolation has the atoms' dipoles but not their quadrupoles, which overstates the piezoelectric coupling to sound, and can steepen the gap's fall by a few hundredths of a meV/K.", "Fröhlich's binding, αħω, is what the field of the polar phonons alone would give a carrier at its band edge, and is only for comparison. Its mass is the square of the mean of √m over directions and over the edge's bands, a polar phonon's energy from the edge.", "The gap at 300 K is the ground state's gap plus the shift, so it has that gap's error.", "The remaining notes are on the crystal's structure and ground state.", "The gap in r²SCAN is typically 20 to 30% too narrow, by our tests."], "values": {"slope_at_300_K_meV_per_K": -0.49, "zero_point_shift_meV": -100, "shift_at_300_K_meV": -198, "change_from_0_to_300_K_meV": -98, "band_gap_at_300_K_in_r²SCAN_eV": 1.97, "by_vibrations_at_a_fixed_lattice": {"slope_at_300_K_meV_per_K": -0.38, "zero_point_shift_meV": -78, "shift_at_300_K_meV": -156}, "by_thermal_expansion": {"slope_at_300_K_meV_per_K": -0.11, "zero_point_shift_meV": -22, "shift_at_300_K_meV": -41}, "valence_edge_at_a_fixed_lattice": {"at": "Γ", "slope_at_300_K_meV_per_K": 0.17, "zero_point_shift_meV": 42, "shift_at_300_K_meV": 74}, "conduction_edge_at_a_fixed_lattice": {"at": "Γ", "slope_at_300_K_meV_per_K": -0.22, "zero_point_shift_meV": -36, "shift_at_300_K_meV": -82}, "frohlich_coupling": {"hole": 0.91, "electron": 0.46}, "frohlich_binding_meV": {"hole": 33, "electron": 17}, "frohlich_mass_m_e": {"hole": 0.64, "electron": 0.16}, "mean_electronic_permittivity": 5.9, "mean_static_permittivity": 9.1, "mean_polar_phonon_meV": 36, "mean_phonon_meV": 23, "rms_displacement_along_one_axis_pm": {"S": {"0 K": 4.9, "300 K": 9.0}, "Zn": {"0 K": 4.7, "300 K": 10.5}, "Se": {"0 K": 4.1, "300 K": 9.0}}, "volume_change_in_a_learned_potential_percent": {"0 K": 0.51, "300 K": 0.93}, "axes_change_at_300_K_in_a_learned_potential_percent": {"a": 0.21, "c": 0.5}}, "structure": {"cell": {"a": 3.909, "c": 5.527}, "sites": [["Zn", "2g", 0, 0.5, 0.2629], ["Se", "1a", 0, 0, 0], ["S", "1c", 0.5, 0.5, 0.5]], "relaxed_in": "r²SCAN", "starting_structure": "a calculated one from the Materials Project"}, "ground_state": {"method": "r²SCAN", "program": "our DFT code", "energy_above_hull_meV_per_atom": 10, "band_gap_eV": 2.16, "magnetic_order": "none"}, "notes_on_the_results": {"notes": ["A second learned potential, PET-MAD, gives its own expansion, likewise of a structure that it relaxed, which moves the gap by −20 meV at 0 K and −38 meV at 300 K, with a slope of −0.103 meV/K.", "Halving that mesh moves the shifts at 0 and 300 K by 9 and 1 meV, and the slope by 0.04 meV/K.", "In VASP's runs for the vibrations, the gap between the wave vectors of the ground state's edges is 2.16 eV before any shift."]}, "run_times": {"this_property": ["Our DFT code, r²SCAN single point, 8 runs (4 atoms): from 5 s (245 k-points) to 12 s (490 k-points) on 4 vCPUs (AMD EPYC), summing to 74 s.", "Our DFT code, r²SCAN DFPT permittivity and Born charges with their ground state (4 atoms, 245 k-points, further k-points of its own for the field's response): 27 s on 4 vCPUs (AMD EPYC).", "The learned potential PET-OMAD, relaxation, and quasi-harmonic phonons in supercells (4-atom unit cell): 74 s on 4 vCPUs (AMD EPYC).", "Our DFT code, r²SCAN single point with band energies, 7 runs (4 atoms, 96 k-points): from 6 s to 10 s (both of those: bands at 48 k-points) on 4 vCPUs (AMD EPYC), summing to 55 s.", "The learned potential PET-MAD, relaxation, and quasi-harmonic phonons in supercells (4-atom unit cell): 1.7 min on 4 vCPUs (AMD EPYC)."]}}